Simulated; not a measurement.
{"formula": "Ca2FeO4", "space_group": "I4/mmm", "property": "orbital make-up of the electronic states", "method": {"name": "r²SCAN+U (U = 2.5 eV on Fe), with Löwdin's projections of the states", "program": "our DFT code", "known_error": "In our tests on eleven compounds of Cr to Ni, VASP's U, which acts on other orbitals than our DFT code's, gave the d states 1 to 9 points more of the valence edge, in one made the lowest empty state another band's, and moved the d states' centre up by up to 0.4 eV and the anion's p down by up to 0.6 in the five where those were compared, while another choice of orbitals often changes a share by 10 to 60% of itself."}, "notes": ["Our DFT code projects the states on free atoms' orbitals, made orthogonal by Löwdin's method, and our own script averages over energy, so counts and shares are approximate.", "A shell's centre is the mean energy of the middle 80% of its filled states, over all its element's atoms, and its marks are the means around their 10% and 90% points. Its count includes its share of the bonds, so a formally empty shell has one too.", "What a shell has below the lowest energy that is counted, as in the 2s bands of N, O and F, is left out, so its count can be short.", "Energies are from the Fermi level, and states are counted down to −12 eV. A shell may have gaps between its marks, so its centre is a mean and needn't be a level. Weight in a distant band can pull a mark far out, and the centre too.", "The U lowers the filled states of the shell that it acts on and raises the empty ones, so these figures depend on its size.", "Densities of states are of both spins, and are converged to about 5%, except beside narrow peaks and in dips. Those at the Fermi level are averaged over about 0.1 eV, so beside a steep edge they take in its tail.", "The rest of the states lies in shells that aren't named, such as most elements' outer s, or in no orbital, as between the atoms. Most metals' empty p shells aren't projected on, so their neighbours' counts and shares take in part of that weight.", "The empty d shell of Ca is projected on for the shares, and not for the counts.", "The d shell of Ca is wide enough to take in part of the neighbours' states, so its weight at the Fermi level can be too high.", "The remaining notes are on the crystal's structure and ground state.", "r²SCAN+U can choose the wrong magnetic order, or give one to a crystal that really has none."], "caution": "The crystal's structure or ground state is in some doubt; see the notes after the results.", "structure": {"cell": {"a": 3.759, "c": 11.759}, "sites": [["Ca", "4e", 0, 0, 0.3563], ["Fe", "2a", 0, 0, 0], ["O", "4c", 0, 0.5, 0], ["O", "4e", 0, 0, 0.1643]], "relaxed_in": "r²SCAN+U (U = 2.5 eV on Fe)", "starting_structure": "a calculated one from the Alexandria database"}, "values": {"filled_shells": {"Fe 3d": {"electrons_per_atom": 5.6, "centre_eV": -6.45, "lower_mark_eV": -8.0, "upper_mark_eV": -2.8}, "O 2p": {"electrons_per_atom": 5.2, "centre_eV": -3.06, "lower_mark_eV": -6.0, "upper_mark_eV": -1.4}}, "states_at_the_fermi_level_per_eV_per_atom": 0.086, "mean_states_per_eV_per_atom_in_ranges_from_the_fermi_level": {"−1.5 to 0 eV": 0.26, "−0.3 to 0 eV": 0.079, "0 to 0.3 eV": 0.098, "0 to 1.5 eV": 0.18}, "shares_at_the_fermi_level_percent": {"O 2p": 68, "Fe 3d": 25, "Ca 3d": 3, "the rest": 5}, "states_at_the_fermi_level_per_eV_per_atom_of_its_element": {"Ca 3d": 0.008, "Fe 3d": 0.15, "O 2p": 0.1}}, "ground_state": {"method": "r²SCAN+U", "program": "our DFT code", "energy_above_hull_meV_per_atom": 6, "magnetic_order": "ferromagnetic"}, "notes_on_the_results": {"notes": ["Within 1.5 eV of the Fermi level the density of states, per eV and atom and averaged over about 0.1 eV, is highest (1.01) at the lower end of that range. Within 1.5 eV of the Fermi level it is lowest (0.065) at −0.70 eV.", "The remaining notes are on the crystal's structure and ground state.", "Another structure of this formula, one built by analogy in space group Pbca, lies 5 meV per atom below the crystal.", "The Fe ions lie on a symmetry axis and, by a rough count from the net moment, may have their d level partly filled, and no run started from a Jahn–Teller distortion that alternates from ion to ion. So r²SCAN+U could have missed a gap that needs such a distortion, or an order of the orbitals or charges.", "The electrons with a U may settle in several states, and this is the lowest that a search found in this cell.", "The crystal comes out as a metal with its U, which suits insulators: a U favours moments, and an order of charges or orbitals that would open a gap can be missed."]}, "run_times": {"this_property": ["Our DFT code, r²SCAN+U single point with density of states, 2 runs (7 atoms, 10×10×10 k-mesh, 18×18×18 k-mesh for the density of states, spin-polarised): 23 to 27 s each on 16 vCPUs (AMD EPYC).", "Of these, the runs added for the analysis of the shells (methods run: r²SCAN+U) used 7.2 vCPU-minutes.", "Of these, the runs added for the analysis of the Fermi level (methods run: r²SCAN+U) used 6.1 vCPU-minutes.", "A calculation may also rest on runs that weren't added for it."]}}